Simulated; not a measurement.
{"defect": "C in place of Si (an antisite)", "place": "5.5 Å into the 4H-SiC from interface 1, 4H-SiC(1-100) under SiO₂", "stack": "SiO₂ on 4H-SiC(1-100)", "series": ["C on the Si site of 4H-SiC in a stack of SiO₂ on 4H-SiC(1-100), by its depth at interface 1, 4H-SiC(1-100) under SiO₂"], "model": "The clean cell has 265 atoms and is 12.3 × 10.1 Å in the plane. It repeats 13 Å of 4H-SiC and 12 Å of amorphous SiO₂, with no vacuum. In the plane the 4H-SiC has r²SCAN's lattice constant (a = 3.078 Å). The film is one small, fully bonded network of about 2.2 g/cm³, which stands in for the glass. Interface 1 has seven Si–O, four C–Si and three C–O bonds to the film. Interface 2 has seven Si–O, five C–Si and two C–O bonds to the film. The cell is one of 48 networks that were annealed by switching bonds under a model of springs, with four H atoms on chosen sorts of site. The learned potential PET-MAD relaxed the lowest, and r²SCAN chose among eight for a low energy, a clean gap, a small field in the channel and a usual density. The cell was aged until 47 anneals and pushes with PET-MAD proposed nothing that r²SCAN put 0.01 eV lower. r²SCAN then relaxed its atoms and its period. A real interface has many local structures, and this is only one.", "method": "Plane-wave PAW DFT in our DFT code, with waves that fade out about a cutoff of 510 eV and end at 561, the one k-point (¼, ¼, ¼) and 0.01 eV of Gaussian smearing. The meta-GGA r²SCAN and the screened hybrid HSE06 each relaxed all the atoms, at a fixed lattice. The learned potential PET-MAD, which knows no charge, relaxed 50 starts near this site and proposed 12 forms. Rough neutral single points, and then the relaxed states' orbitals, suggested which charges could be stable with the Fermi level between about -0.2 and 3.4 eV on HSE06's scale below. No charge past ±4 was tried, nor past ±2 in a cell that differs from the clean one only by an O atom or an added H. r²SCAN relaxed the likeliest forms, and some that were built by rule, with the charge +2, +1, 0, −1 or −2. In each charge that it held, it also relaxed any new form among the lowest two that another learned potential found from those forms and 32 or more distortions. That search had two rounds, whose starts and forms are counted together, repeats included. The second had more and other distortions, and handed up to twice as many forms to r²SCAN. HSE06 relaxed the lowest of them and further starts, with the charge +1, 0 or −1. Each charge's lowest state was then solved again, in every functional, with a free spin and a search for lower electronic states. A charge counts only if it stays at the defect. Its periodic images are removed by this study's own solution of Komsa and Pasquarello's model, with a Gaussian charge and a fitted dipole between layers of calculated permittivity, lined up at the far atoms. As a check, HSE06 relaxed each state again in a cell of twice the area, without that search. A layer's band edges are calculated apart, in the same functional on a k-mesh, and lined up by the potential at its inner atoms. They are the bulk material's, and lack a thin layer's confinement, though a monolayer's are those of the lone sheet. A crystal's have r²SCAN's shift from spin–orbit coupling, which nothing else has, and a glass's lie in the tails of its bands. No energy has vibrations or temperature.", "known_errors": "Against 10 measured levels of dangling bonds at Si and SiC under SiO₂, HSE06 was 0.58 eV off on average (28% of the gap). That failed our check, as it did no better between like cases than predicting no change. On Si its +1/0 levels were on average 0.31 eV too low (28%), and its 0/−1 levels 0.13 eV too high (12%). On SiC those of a C adatom over a second-layer C, which may not be the measured centre, were 2.01 eV too high (62%). On the hollow site, which was tried afterwards, its +1/0 level was 0.43 eV too low (13%), and its 0/−1 level 0.92 eV too high (28%). Against 46 measured levels of main-group defects in bulk crystals, placed in the middle of such stacks' channels, HSE06 gave a value for 43, and was 0.13 eV off on average (7% of the gap). That missed our marks, but beat predicting no change between like cases. Against 24 measured levels of transition metals placed likewise, HSE06 was 0.18 eV off on average (13% of the gap). That passed our check. Against 9 measured levels in insulators, which are less surely assigned, HSE06 gave a value for 7, and was 0.54 eV off on average (8% of the insulator's calculated gap), mostly too low. That missed our marks, but beat predicting no change between like cases. Against 36 measured valence offsets at insulators, HSE06 was 0.73 eV off on average (36% of their size), mostly too low. That missed our marks, but beat predicting no change between like cases. HSE06's isotropic hyperfine couplings were a median of 22% from 9 measured ones. That missed our marks, but beat predicting no change between like cases. A 4×4 k-mesh moved r²SCAN's formation energies of seven defects by up to 0.03 eV (about 1%) in a stack on Si that is 12 Å wide, and a Si vacancy's by 0.18 eV (about 5%) in one of 11 Å. The search for forms had one round unless the method says two, and it can miss a lower one, above all in a glass. After one round, a harder search put some charge over 0.1 eV lower in r²SCAN in 18 of 70 random defects, by 0.55 eV on average (19% of those formation energies) and up to 1.3. After two, a third round did so in 8 of 50 others, by 0.47 eV on average (23% of those formation energies) and up to 1.0. A state with fewer than two unpaired electrons had our DFT code's light search for lower electronic states, and its standard one lowered none of 180 such states. In 139 defects, VASP's r²SCAN levels on the same structures differed by 0.02 eV on average (0.8% of the first layer's HSE06 gap).", "notes": ["None of the other charges that were tried gave HSE06 a deep level in that range. This cell can't show a shallow level."], "conventions": "Edges, levels and orbitals count from each functional's own valence edge of 4H-SiC, where that layer comes nearest to the defect. A formation energy has the Fermi level there, and exchanges atoms with graphite and Si. A solid element has its r²SCAN structure, a dense k-mesh, and no spin unless it's Cr, Mn, Fe, Co or Ni. Atoms keep their numbers in the clean stack. The near atoms' places count from the defect's centre, with z across the layers. Each is at its periodic image nearest that, so a bond may cross the cell's edge. An IAO charge is an atom's charge in our DFT code's intrinsic atomic orbitals.", "the_site_in_the_clean_stack_in_HSE06": {"atoms": [{"atom": "Si92", "bonds_angstrom": ["C 1.878", "C 1.879", "C 1.887", "C 1.893"], "bond_angles_degrees": [108.5, 109.1, 109.6, 109.6, 109.9, 110.2], "iao_charge": 1.06}]}, "band_edges_eV": {"HSE06": {"4H-SiC": {"valence": 0.0, "conduction": 3.13}, "amorphous SiO₂": {"valence": -2.16, "conduction": 5.32}}, "HISS": {"4H-SiC": {"valence": 0.0, "conduction": 3.67}, "amorphous SiO₂": {"valence": -2.49, "conduction": 6.05}}, "TASK": {"4H-SiC": {"valence": 0.0, "conduction": 2.96}, "amorphous SiO₂": {"valence": -1.97, "conduction": 6.53}}, "r²SCAN": {"4H-SiC": {"valence": 0.0, "conduction": 2.6}, "amorphous SiO₂": {"valence": -1.73, "conduction": 4.63}}, "G₀W₀ from HSE06, in the bulk crystal, on HSE06's scale, with no like correction to the defect's levels": {"known_error": "G₀W₀'s edges aren't shown to be better than the hybrids'. It has no vertex terms or vibrations, its gap of Si is 1.41 eV, or 26% over the 1.12 measured at room temperature, and a start from r²SCAN made seven crystals' gaps 6 to 15% narrower.", "4H-SiC": {"valence": -0.68, "conduction": 3.01}}}, "lowest held charges as the Fermi level rises through the gap of 4H-SiC": {"HSE06": ["0"], "HISS": ["0"], "TASK": ["0"], "r²SCAN": ["0"]}, "U = E(q+1) + E(q−1) − 2E(q), in eV, by q": {"0": {"r²SCAN": 3.98}}, "charge_states": [{"charge": "0", "formation_energy_eV": {"HSE06": 3.79, "HISS": 4.12, "r²SCAN": 3.86}, "in_HSE06": {"net_spin_moment_mu_B": 0, "atoms": [{"atom": "C266", "bonds_angstrom": {"C119": 1.648, "C88": 1.653, "C87": 1.668, "C94": 1.688}, "bond_angles_degrees": [108.8, 108.9, 109.4, 109.5, 110.0, 110.2], "iao_charge": 0.09}], "new_bonds_angstrom": {"C87–C266": 1.67, "C88–C266": 1.65, "C94–C266": 1.69, "C119–C266": 1.65}, "largest_move_of_a_host_atom_angstrom": {"within 5 Å": 0.23, "beyond": 0.08}, "included_correction_for_periodic_images_eV": 0.0, "near_atoms_angstrom": {"C266": [0.0, 0.0, 0.0], "C119": [0.0, -0.55, 1.55], "C88": [1.36, -0.55, -0.76], "C87": [-1.37, -0.55, -0.78], "C94": [-0.01, 1.69, -0.02], "Si125": [-1.53, 0.02, 2.55], "Si63": [1.49, 0.01, -2.59], "Si60": [-1.51, 0.02, -2.61], "Si117": [0.0, -2.47, 1.73], "Si113": [-0.01, 2.48, 1.72], "Si86": [1.5, -2.48, -0.85], "Si126": [1.53, 0.03, 2.61], "Si85": [-1.5, -2.48, -0.87], "Si95": [3.03, 0.02, 0.04], "Si82": [1.52, 2.47, -0.86], "Si91": [-3.04, 0.01, 0.0], "Si81": [-1.53, 2.47, -0.9]}}, "change of HSE06's formation energy in a cell of twice the area, eV": -0.01}], "to_add_to_HSE06's_formation_energies_eV": {"with Si from 4H-SiC that is in equilibrium with the element C": -0.55, "with C from 4H-SiC that is in equilibrium with the element Si": 0.55}, "HSE06's levels beyond that range, without the electronic search, eV": {"+1/0": -0.49, "0/−1": 3.91}, "charges_tried_and_not_held": {"r²SCAN": {"+2": "a hole lay in the stack's own filled states, wholly or in part"}}, "agreement_of_the_functionals": {"formation_energies_of_one_sign": "1 of 1"}, "run_times": ["r²SCAN relaxation in our DFT code, 25 runs (265 atoms): 40 to 364 s each on 16 vCPUs (AMD EPYC, AMD EPYC 9R45, Intel Xeon, Intel Xeon 6975P-C).", "search of the defect's forms with the learned potential PET-MAD, 2 runs (265 atoms): 248 to 444 s each on 16 vCPUs (AMD EPYC).", "r²SCAN single point with a search for lower states in our DFT code, 4 runs (265 atoms): 95 to 347 s each on 16 vCPUs (AMD EPYC, Intel Xeon).", "r²SCAN rough single points on the proposed forms in our DFT code, 2 runs (265 atoms): 58 to 90 s each on 16 vCPUs (Intel Xeon 6975P-C).", "relaxations with a learned potential, and not DFT, 6 runs (265 atoms): 5 to 15 s each on one shared H100.", "HSE06 relaxation in our DFT code, 4 runs (265 atoms): 244 to 1,077 s each on 16 vCPUs (AMD EPYC, Intel Xeon).", "HSE06 single point with a search for lower states in our DFT code (265 atoms): 29 s on one H200.", "HSE06 single point with a search for lower states in our DFT code (265 atoms): 522 s on 32 vCPUs (AMD EPYC).", "HISS single point with a search for lower states in our DFT code (265 atoms): 692 s on 32 vCPUs (AMD EPYC 9755).", "HISS single point with a search for lower states in our DFT code (265 atoms): 60 s on one H100.", "TASK single point with a search for lower states in our DFT code, 2 runs (265 atoms): 78 to 107 s each on 16 vCPUs (AMD EPYC).", "HSE06 relaxation in our DFT code (530 atoms): 26 s on one H100.", "HSE06 relaxation in our DFT code (530 atoms): 544 s on 32 vCPUs (AMD EPYC)."]}